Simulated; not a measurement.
{"formula": "BaNiHfS3", "space_group": "Cmcm", "property": "plasma frequency and Fermi velocity", "method": {"name": "r²SCAN", "program": "The DFT code and BoltzTraP2 26.3.1", "known_error": "In our tests on 28 metals, its plasma frequencies missed the measured ones by 13% in the median and were mostly too high, most of all in the magnets Fe and FeSn, at 1.7 and 2.6 times the measured."}, "notes": ["BoltzTraP2 interpolated the bands from 1050 irreducible k-points. The sums over the Fermi surface are at 300 K, without spin–orbit coupling. The plasma frequency is Drude's, unscreened. All electrons are taken to have one mean free path λ, which isn't calculated. Correlations that make electrons heavier are left out."], "caution": "Some of these results are doubtful; see the notes after them.", "values": {"plasma_frequency_eV": 0.43, "rms_fermi_velocity_1e5_m_per_s": 1.39, "resistivity_times_mean_free_path_1e-16_ohm_m2": 399, "lowest_plasma_frequency_eV": 0.14, "highest_plasma_frequency_eV": 0.59, "resistivity_times_mean_free_path_along_best_axis_1e-16_ohm_m2": 230, "resistivity_times_mean_free_path_along_worst_axis_1e-16_ohm_m2": null}, "structure": {"cell": {"a": 3.769, "b": 13.537, "c": 9.584}, "sites": [["Ba", "4c", 0, 0.2587, 0.25], ["Ni", "4c", 0, 0.5319, 0.25], ["Hf", "4a", 0, 0, 0], ["S", "4c", 0, 0.9382, 0.25], ["S", "8f", 0, 0.3734, 0.5561]], "relaxed_in": "r²SCAN", "starting_structure": "a calculated one from the Alexandria database"}, "ground_state": {"method": "r²SCAN", "program": "dft", "energy_above_hull_meV_per_atom": 54, "magnetic_order": "none"}, "notes_on_the_results": {"notes": ["The plasma frequency is 0.59 eV along a, 0.44 along c and 0.14 along b, with a root mean square of 0.43. On their own k-mesh, these sums have 0.076 states per eV and atom at the Fermi level.", "The resistivity times λ is 230 × 10⁻¹⁶ Ω m² along a, 355 along c and 2700 along b, with a harmonic mean of 399. A product of over 999 isn't given as a value, since it is only rough, and the k-mesh's noise can make it far too low.", "A plasma frequency under 0.2 eV may be mostly the k-mesh's noise.", "In this method it has few carriers, whose number rests on a slight overlap of the bands, so these figures are only rough.", "The remaining notes are on the crystal's structure and ground state.", "The ground state's bands, in r²SCAN, touch or overlap only slightly, and that functional can close a real gap."]}, "run_times": {"this_property": ["r²SCAN single point with band energies, 7 runs (12 atoms, 180 k-points): from 14 s (bands at 66 k-points) to 44 s (bands at 1,050 k-points) on 16 vCPUs (AMD EPYC), summing to 2.5 min.", "BoltzTraP2, band interpolation and Boltzmann transport, 4 runs (12 atoms): from 2 s (4 bands, 66 irreducible k-points) to 5 s (5 bands, 1,050 irreducible k-points) on 4 vCPUs (AMD EPYC), summing to 12 s.", "Together these used 41 vCPU-minutes."]}}